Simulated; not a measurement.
{"formula": "MnPd6Cu3", "space_group": "P2_1/m", "property": "relaxed structure and formation energy", "method": {"name": "r²SCAN", "program": "dft", "known_error": "On magnetic metals in our tests, it missed measured formation enthalpies by 0.08 eV per atom and volumes by 2% on average. Its competing phases and elements may have used any of our builds. Put on one zero, their energies agreed within 0.13 meV per atom in nine of ten, but about one magnetic run in fifty ended in another state."}, "notes": ["A learned potential took the relaxation's first steps, and DFT finished it. No distortion of lower symmetry was looked for, except any that an order of spins or orbitals brings, so the crystal may be unstable against one.", "The hull is built from a list of measured and predicted phases of these elements, in the same method. Most of those were relaxed by a learned potential and then loosely by DFT, which in a few left the potential's cell as it was.", "In our tests the cohesive energies of 22 transition metals missed by 0.4 eV per atom on average, and a compound carries its elements' errors in proportion.", "The states at the Fermi level are averaged over about 0.1 eV.", "A label such as Pd1 counts that element's sites, in the structure's order.", "The formation energy is relative to antiferromagnetic δ-Mn (lower in r²SCAN than its usual form), fcc Pd (ferromagnetic in r²SCAN, unlike the real metal; the moments lower that metal by about 10 meV per Pd atom) and fcc Cu.", "Our list of phases has no other structure of this formula, so none was compared.", "r²SCAN can give a metal moments that are too large, or that the real one lacks, and can choose the wrong order."], "caution": "Some of these results are doubtful; see the notes after them.", "structure": {"cell": {"a": 8.173, "b": 3.949, "c": 8.654, "beta": 94.24}, "sites": [["Mn", "2e", 0.0564, 0.25, 0.3956], ["Pd", "2e", 0.1583, 0.25, 0.7061], ["Pd", "2e", 0.367, 0.25, 0.3082], ["Pd", "2e", 0.5399, 0.25, 0.8984], ["Pd", "2e", 0.7413, 0.25, 0.4882], ["Pd", "2e", 0.8447, 0.25, 0.7941], ["Pd", "2e", 0.9442, 0.25, 0.0971], ["Cu", "2e", 0.2519, 0.25, 0.0105], ["Cu", "2e", 0.4493, 0.25, 0.6024], ["Cu", "2e", 0.6517, 0.25, 0.1905]], "relaxed_in": "r²SCAN", "before_relaxation": {"source": "a calculated one from the Alexandria database", "space_group": "P2_1/m", "cell": {"a": 7.29, "b": 4.464, "c": 9.506, "beta": 111.18}, "sites": [["Mn", "2e", 0.0431, 0.25, 0.4144], ["Pd", "2e", 0.1501, 0.25, 0.7134], ["Pd", "2e", 0.3454, 0.25, 0.3272], ["Pd", "2e", 0.5351, 0.25, 0.9216], ["Pd", "2e", 0.7423, 0.25, 0.5096], ["Pd", "2e", 0.843, 0.25, 0.8205], ["Pd", "2e", 0.9269, 0.25, 0.1229], ["Cu", "2e", 0.2361, 0.25, 0.0262], ["Cu", "2e", 0.4503, 0.25, 0.6261], ["Cu", "2e", 0.6274, 0.25, 0.2169]]}}, "values": {"formation_energy_eV_per_atom": -0.196, "energy_above_hull_meV_per_atom": 25, "cohesive_energy_eV_per_atom": 4.15, "band_gap_eV": 0.0, "states_at_fermi_level_per_eV_per_atom": 0.59, "unenhanced_sommerfeld_coefficient_mJ_per_K2_per_mol_of_atoms": 1.39, "density_g_per_cm3": 10.54, "volume_Å3_per_atom": 13.93, "magnetic_order": "antiferromagnetic", "kind_of_order_is_decided_in_this_method": true, "net_moment_μB_per_formula_unit": 0.0, "dimensions_of_bonding": 3, "is_polar": false, "nearest_neighbours_Å": {"Pd–Cu": 2.57, "Mn–Pd": 2.68, "Pd–Pd": 2.69}, "neighbours": {"Mn": "10 Pd at 2.68 to 2.75 Å and 2 Mn at 2.87 Å [cuboctahedron]", "Pd1 and Pd4": "4 Cu at 2.60 to 2.69 Å, 5 Pd at 2.72 to 2.83 Å and 3 Mn at 2.72 to 2.75 Å [cuboctahedron]", "Pd2": "5 Cu at 2.57 to 2.68 Å, 1 Mn at 2.70 Å and 6 Pd (2 at 2.73, 2 at 2.81 and 2 at 2.83 Å) [cuboctahedron]", "Pd3": "7 Cu at 2.60 to 2.69 Å and 5 Pd (1 at 2.71, 2 at 2.75 and 2 at 2.81 Å) [cuboctahedron]", "Pd5": "8 Pd at 2.69 to 2.74 Å, 2 Mn at 2.73 Å and 2 Cu at 2.75 Å [cuboctahedron]", "Pd6": "4 Cu (1 at 2.58, 2 at 2.67 and 1 at 2.68 Å), 1 Mn at 2.68 Å and 7 Pd at 2.69 to 2.79 Å [cuboctahedron]", "Cu1": "10 Pd at 2.61 to 2.75 Å and 2 Cu at 2.78 Å [cuboctahedron]", "Cu2 and Cu3": "8 Pd at 2.57 to 2.65 Å and 4 Cu at 2.78 to 2.83 Å [cuboctahedron]"}, "shortest_distances_of_other_pairs_Å": {"Mn–Cu": 3.56}, "lowest_mixture_of_other_formulas": [{"formula": "MnPd6Cu5", "space_group": "P2/m", "share_of_atoms": 0.6, "formation_energy_eV_per_atom": -0.217, "structure_is_from": "OQMD"}, {"formula": "MnPd5", "space_group": "Cmmm", "share_of_atoms": 0.3, "formation_energy_eV_per_atom": -0.261, "structure_is_by_analogy": true}, {"formula": "PdCu", "space_group": "Pm-3m", "share_of_atoms": 0.1, "formation_energy_eV_per_atom": -0.124, "structure_is_from": "the Materials Project"}], "energy_above_that_mixture_meV_per_atom": 25}, "notes_on_the_results": {"notes": ["The crystal's relaxation moved far from the starting structure."]}, "run_times": {"relaxation_and_ground_state": ["The learned potential PET-OMat, first guess at the structure, which DFT may not use (20 atoms): 7 s on 4 vCPUs (AMD EPYC).", "r²SCAN single point (20 atoms, 36 k-points, spin-polarised): 44 s on 4 vCPUs (Intel Xeon).", "r²SCAN single point, 20 runs (spin-polarised): from 15 s (20 atoms, 120 k-points, light settings) to 2.3 min (40 atoms, 162 k-points) on 16 vCPUs (Intel Xeon), summing to 21 min.", "r²SCAN relaxation, 4 runs (spin-polarised): from 64 s (20 atoms, 150 k-points, 4 steps) to 3.1 min (40 atoms, 162 k-points, 5 steps) on 16 vCPUs (Intel Xeon), summing to 8.4 min.", "r²SCAN single point with band energies (40 atoms, 162 k-points, bands at 118 k-points, spin-polarised): 4.7 min on 16 vCPUs (Intel Xeon).", "Together these used 9.1 vCPU-hours."]}}